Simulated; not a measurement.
{"material": "amorphous As₂₁Ge₁₈Se₆₁", "family": "selector and phase-change alloys", "design": {"base": "Se", "second": "As", "second_percent": 21, "third": "Ge", "third_percent": 18, "fourth": null, "fourth_percent": 0}, "nominal_atomic_percent": {"As": 21.0, "Ge": 18.0, "Se": 61.0}, "method": "One cell of this glass, which learned potentials quenched from the melt and DFT then relaxed. One cell's values scatter about the glass's. The melts were cooled under a load, which was chosen to bring six trial glasses near their measured densities. So fast a quench leaves more disorder than a real glass has, and the composition may really crystallise or unmix. VASP then calculated the cells in r²SCAN+rVV10 at one k-point, without spin. A cell counts as relaxed if no force is over 0.15 eV/Å. A learned potential proposes how the ions follow a strain or a field, and directions in which it slides are pinned. That can leave one cell's modulus a fifth too high. The moduli are Voigt's averages, an upper bound. Neighbours are counted within 0.4 Å of the sum of their covalent radii but not across four-membered rings, and their means are over the atoms. The mean bond length averages each kind of bond's median. The formation energy is from the elements' crystals and molecules, whose runs had their own cutoff and k-meshes, with no correction. The electrons' responses are plain r²SCAN's. The spectrum is of independent electrons on a finer mesh, with the empty bands raised by HSE06's shift. Tauc's line is fitted where α is 100,000 to 400,000 per cm. The index is at 1550 nm, from that spectrum alone. The index leaves out the defects' absorption, below the Tauc gap or under 0.25 eV in r²SCAN. A nearly gapless cell's index can be a fifth from the others'.", "check_against_measurements": {"summary": "Against measurements on chalcogenide films and glasses, this method's mean error, and its root-mean-square error in a change, were: density 3% low and 4% (32 cases, and 1 with no value); Young's modulus 14% low and 20% (32 cases); index 7% high and 11% (18 cases); dielectric constant κ 4% high and 24% (8 cases, and 2 with no value); Tauc gap 22% low and 29% (27 cases). Over amorphous materials of all sorts, they were 1% high and 2% for 50 bond lengths, and 1% high and 13% for 53 coordination numbers. Between like materials the Tauc gap did no better than predicting no change. There were too few cases to judge dielectric constant κ. No formation energy or thermal conductivity was compared.", "properties": {"density": {"bar": "met", "least_change_taken_as_resolved": "10%"}, "Young's modulus": {"bar": "missed, with an error in a change of 20%, against a bar of 13% and 44% for predicting no change", "least_change_taken_as_resolved": "22%"}, "refractive index": {"bar": "missed, with an error in a change of 11%, against a bar of 3.5% and 22% for predicting no change", "least_change_taken_as_resolved": "13%"}, "mean bond length": {"bar": "missed, with an error in a change of 2.7% among films, against a bar of 2% and 22% for predicting no change", "least_change_taken_as_resolved": "4%"}, "mean coordination number": {"bar": "missed, with an error in a change of 13% (15% among films), against a bar of 10% and 69% for predicting no change", "least_change_taken_as_resolved": "17%"}}, "failed": {"Tauc gap, between like materials": "an error in a change of 29%, against a bar of 9% and 24% for predicting no change"}}, "atoms_in_the_cell": {"As": 22, "Ge": 18, "Se": 62}, "density_g_per_cm3": 4.252, "youngs_modulus_gpa": 14.818, "mean_coordination": 2.549, "mean_bond_length_angstrom": 2.406, "formation_energy_ev_per_atom": -0.124, "static_dielectric_constant": 8.975, "refractive_index": 2.632, "tauc_gap_ev": 1.729, "bulk_modulus_gpa": 11.359, "shear_modulus_gpa": 5.777, "electronic_dielectric_constant": 6.743, "hse06_gap_between_levels_at_gamma_ev": 1.813, "failures": [], "structure_from_the_learned_potential": {"cubic_cell_side_angstrom": 14.448, "positions_angstrom": {"As": [[13.724, 10.175, 4.358], [12.475, 11.497, 11.992], [10.1, 2.057, 0.017], [5.597, 10.21, 6.859], [12.688, 2.362, 7.193], [8.55, 0.145, 11.677], [5.071, 2.385, 9.235], [2.611, 13.99, 12.749], [12.932, 3.775, 12.887], [13.299, 13.655, 6.887], [0.448, 13.358, 11.745], [8.074, 8.355, 8.837], [4.272, 7.232, 12.733], [0.497, 13.34, 5.076], [8.757, 11.288, 10.886], [2.004, 13.47, 1.618], [8.429, 0.032, 6.0], [4.058, 13.765, 10.708], [9.347, 12.724, 3.811], [0.65, 2.407, 12.99], [7.107, 11.747, 4.411], [5.478, 3.673, 3.882]], "Ge": [[3.569, 5.136, 9.683], [12.143, 8.258, 7.777], [7.129, 4.374, 0.161], [13.803, 10.514, 10.115], [0.947, 5.77, 7.398], [9.492, 2.281, 8.875], [13.129, 2.019, 1.596], [10.408, 9.301, 4.523], [10.861, 9.802, 14.133], [8.655, 7.1, 0.01], [13.806, 6.087, 4.334], [8.091, 10.273, 1.727], [8.611, 3.919, 5.631], [13.669, 6.657, 10.519], [2.62, 10.747, 4.416], [2.251, 2.41, 2.774], [3.708, 5.463, 1.384], [5.055, 10.14, 10.62]], "Se": [[13.578, 12.338, 3.327], [6.214, 13.825, 5.296], [2.558, 5.819, 11.72], [11.81, 0.661, 5.666], [7.738, 2.106, 0.563], [3.875, 10.285, 8.585], [0.282, 1.187, 10.907], [11.684, 1.515, 9.252], [7.677, 0.982, 8.088], [1.188, 9.336, 3.135], [1.005, 12.207, 9.711], [4.801, 3.981, 14.33], [10.953, 7.386, 0.122], [5.201, 1.308, 11.416], [4.282, 9.201, 5.078], [9.924, 13.237, 10.131], [8.82, 2.521, 11.145], [13.31, 10.225, 13.798], [9.868, 5.176, 4.002], [7.558, 6.014, 1.814], [3.132, 6.59, 7.844], [10.498, 11.465, 5.493], [8.496, 10.709, 8.574], [14.161, 7.694, 6.563], [10.315, 7.777, 6.374], [8.782, 1.865, 4.496], [4.589, 5.889, 3.521], [12.392, 10.569, 8.187], [5.834, 12.273, 11.422], [0.076, 1.701, 3.518], [7.569, 9.209, 14.116], [10.142, 14.34, 13.446], [1.61, 4.418, 1.671], [0.664, 8.526, 10.307], [14.387, 4.742, 9.287], [9.659, 4.36, 7.738], [3.477, 9.462, 12.244], [12.754, 4.234, 0.815], [10.677, 9.817, 11.53], [5.862, 4.579, 9.914], [3.448, 12.758, 3.443], [3.554, 2.51, 4.778], [13.725, 6.061, 12.795], [6.513, 7.991, 7.069], [8.125, 5.514, 12.761], [3.004, 12.181, 14.268], [0.263, 1.06, 7.543], [2.725, 2.995, 9.179], [0.666, 4.327, 5.6], [6.704, 8.427, 10.829], [12.184, 8.862, 3.015], [11.006, 1.135, 2.088], [3.194, 7.557, 0.422], [13.954, 0.714, 14.257], [8.313, 8.727, 3.562], [6.301, 4.392, 6.024], [11.482, 6.984, 9.654], [6.213, 11.616, 2.178], [3.378, 0.975, 1.258], [12.001, 4.463, 4.773], [10.0, 11.661, 1.692], [1.409, 11.462, 6.317]]}}, "structure_relaxed_by_dft": {"cubic_cell_side_angstrom": 14.528, "positions_angstrom": {"As": [[13.763, 10.298, 4.383], [12.509, 11.56, 11.989], [10.252, 2.217, 0.03], [5.515, 10.288, 6.935], [12.693, 2.399, 7.328], [8.66, 0.181, 11.951], [4.953, 2.282, 9.195], [2.653, 14.079, 12.849], [13.087, 3.812, 12.979], [13.392, 13.795, 7.065], [0.466, 13.348, 11.902], [8.125, 8.455, 8.845], [4.363, 7.272, 12.807], [0.46, 13.45, 5.201], [8.745, 11.345, 10.956], [2.089, 13.514, 1.69], [8.451, 14.5, 6.075], [4.03, 13.747, 10.768], [9.397, 12.8, 3.772], [0.716, 2.402, 13.091], [7.188, 11.754, 4.44], [5.506, 3.645, 3.898]], "Ge": [[3.591, 5.163, 9.69], [12.257, 8.33, 7.757], [7.19, 4.354, 0.026], [13.862, 10.61, 10.119], [0.94, 5.839, 7.404], [9.482, 2.231, 8.958], [13.251, 2.107, 1.658], [10.463, 9.329, 4.506], [10.893, 9.846, 14.174], [8.725, 7.107, 14.469], [13.779, 6.182, 4.365], [8.109, 10.25, 1.727], [8.632, 3.886, 5.715], [13.764, 6.738, 10.548], [2.607, 10.828, 4.502], [2.262, 2.43, 2.833], [3.794, 5.424, 1.348], [5.097, 10.174, 10.701]], "Se": [[13.563, 12.513, 3.448], [6.26, 13.864, 5.246], [2.627, 5.966, 11.707], [11.9, 0.674, 5.766], [7.852, 2.076, 0.366], [3.836, 10.218, 8.716], [0.228, 1.102, 11.066], [11.68, 1.501, 9.384], [7.665, 0.938, 8.127], [1.168, 9.51, 3.13], [1.013, 12.315, 9.796], [4.858, 3.91, 14.374], [11.024, 7.397, 0.003], [5.182, 1.231, 11.385], [4.17, 9.209, 5.225], [9.9, 13.357, 10.321], [8.674, 2.516, 11.167], [13.339, 10.261, 13.801], [9.872, 5.134, 4.075], [7.682, 5.919, 1.72], [3.179, 6.543, 7.784], [10.483, 11.48, 5.484], [8.508, 10.819, 8.614], [14.347, 7.859, 6.635], [10.434, 7.798, 6.354], [8.859, 1.835, 4.602], [4.671, 5.876, 3.484], [12.462, 10.653, 8.173], [5.865, 12.328, 11.449], [0.081, 1.737, 3.589], [7.594, 9.206, 14.175], [10.598, 0.175, 13.332], [1.676, 4.406, 1.641], [0.665, 8.634, 10.416], [14.517, 4.823, 9.331], [9.654, 4.325, 7.825], [3.604, 9.534, 12.419], [12.884, 4.311, 0.824], [10.691, 9.911, 11.505], [5.859, 4.442, 9.828], [3.502, 12.819, 3.555], [3.549, 2.57, 4.846], [13.869, 6.109, 12.82], [6.582, 8.125, 7.054], [8.131, 5.58, 12.73], [3.179, 12.319, 14.384], [0.238, 1.182, 7.643], [2.638, 3.041, 9.336], [0.594, 4.412, 5.597], [6.751, 8.462, 10.857], [12.257, 9.0, 2.981], [11.098, 1.27, 2.127], [3.22, 7.511, 0.395], [14.062, 0.767, 14.41], [8.435, 8.643, 3.491], [6.316, 4.361, 6.048], [11.596, 7.034, 9.627], [6.185, 11.504, 2.261], [3.417, 0.969, 1.352], [12.038, 4.569, 4.939], [9.971, 11.735, 1.659], [1.353, 11.521, 6.383]]}}, "run_times": ["melt and quench on a learned NEP in LAMMPS, and an anneal on PET-MAD-S 1.6, 6 runs (98 to 102 atoms): 842 to 972 s each on 4 vCPUs (AMD EPYC).", "r²SCAN+rVV10 relaxation in VASP, 6 runs (98 to 102 atoms): 430 to 1,217 s each on 16 vCPUs (AMD EPYC, Intel Xeon).", "r²SCAN response to a field in VASP, 3 runs (98 to 102 atoms): 1,191 to 1,860 s each on 16 vCPUs (AMD EPYC, Intel Xeon).", "r²SCAN+rVV10 force constants in VASP, 3 runs (98 to 102 atoms): 488 to 671 s each on 16 vCPUs (AMD EPYC, Intel Xeon).", "r²SCAN+rVV10 elastic constants in VASP, 6 runs (98 to 102 atoms): 798 to 1,008 s each on 16 vCPUs (AMD EPYC, Intel Xeon).", "HSE06 levels in VASP, 4 runs (98 to 102 atoms): 183 to 239 s each on 16 vCPUs (AMD EPYC, Intel Xeon).", "r²SCAN optical spectrum in VASP, 4 runs (98 to 102 atoms): 387 to 822 s each on 16 vCPUs (AMD EPYC, Intel Xeon).", "r²SCAN response to a field in VASP, with no result: 7,612 s on 16 vCPUs (AMD EPYC)."]}